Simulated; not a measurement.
{"formula": "Ta2Co2RuIrZn2", "space_group": "P-4m2", "property": "Mössbauer parameters", "of": {"nucleus": "99Ru"}, "method": {"name": "r²SCAN", "program": "dft", "known_error": "In our tests its isomer shifts missed 11 measured ones by 0.06 mm/s on average, of a range of 1.9."}, "notes": ["The parameters are for atoms at rest. Velocities are for the γ ray of 89.4 keV. The coupling is eQVzz, for the excited level's tabulated quadrupole moment Q of +231 mb (Stone, IAEA, INDC(NDS)-0833, 2021).", "The hyperfine field rests on the calculated magnetic order, leaves out its orbital and dipolar parts, which can be as large, and isn't given as a value. In our tests on two oxides, with parallel spins, it was 0.9 and 2.9 times the measured one.", "The isomer shift is against Ru metal, from the density at the nucleus by a straight line that is fitted to the measured shifts of 11 sites. Four of those are complex ions, which we calculated in salts of our own choice. We haven't compared this nucleus's calculated couplings with measured ones.", "Spin–orbit coupling is left out, which can move the gradients at and beside Ta and Ir. In our tests it moved some heavy elements' by next to nothing, and Bi's in Bi₂Se₃ by over half.", "The gradients are those of the magnetic state, whose order, uneven filling of the orbitals or slight distortion can give a site a gradient or an asymmetry that the structure's symmetry forbids.", "The remaining notes are on the crystal's structure and ground state.", "r²SCAN puts the magnetic metals Cr, Fe and Co too low in energy beside many of their compounds, so one that has been made can seem unstable, most of all where that element is among its competing phases.", "r²SCAN can give a metal moments that are too large, or that the real one lacks, and can choose the wrong order."], "caution": "Some of these results are doubtful; see the notes after them.", "structure": {"cell": {"a": 4.29, "c": 6.04}, "sites": [["Ta", "2g", 0, 0.5, 0.2479], ["Co", "1a", 0, 0, 0], ["Co", "1c", 0.5, 0.5, 0.5], ["Ru", "1b", 0.5, 0.5, 0], ["Ir", "1d", 0, 0, 0.5], ["Zn", "2g", 0, 0.5, 0.7523]], "relaxed_in": "r²SCAN", "starting_structure": "a calculated one from the Open Quantum Materials Database"}, "values": {"sites": {"Ru": {"isomer_shift_mm_per_s": -0.12, "quadrupole_coupling_mm_per_s": 0.02, "contact_hyperfine_field_T": null}}}, "ground_state": {"method": "r²SCAN", "program": "dft", "energy_above_hull_meV_per_atom": 36, "magnetic_order": "ferrimagnetic", "kind_of_order_is_decided_in_this_method": false}, "notes_on_the_results": {"notes": ["At Ru, a coarser mesh of k-points changes the quadrupole coupling by 0.01 mm/s.", "So its gradient, in 10²¹ V/m², isn't given as a value: Vzz = +0.197 along c and η = 0.", "At Ru the calculation gives a contact hyperfine field of size 3.4 T.", "By Löwdin's projections, Ru's d orbitals hold 7.59 electrons, and dxy + dx²−y² − (dxz + dyz)/2 − dz² is 0.00, with z along the axis of Vzz. These counts move charge from anions to cations, so they compare only between sites with like neighbours, and to about 0.03 electron. A positive imbalance makes Vzz more positive, but uneven p orbitals, which aren't counted, often outweigh it."]}, "run_times": {"this_property": ["r²SCAN single point with electric field gradients, 2 runs (8 atoms, spin-polarised): 76 s (1,694 k-points) and 2.5 min (3,528 k-points) on 16 vCPUs (AMD EPYC).", "r²SCAN single point (8 atoms, 768 k-points, spin-polarised): 4.6 min on 4 vCPUs (AMD EPYC).", "Together these used 78 vCPU-minutes."]}}